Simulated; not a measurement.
{"formula": "CuSO4", "space_group": "P2_1/m", "property": "electric field gradients and quadrupole couplings", "method": {"name": "r²SCAN+U+rVV10 (U = 3 eV on Cu)", "program": "dft", "known_error": "In our tests on 74 crystals, none a known magnet or with a U, 83 quadrupole couplings lay typically 10% from the measured ones, but small ones can be far off, and in four salts with nearly degenerate d orbitals Fe's Mössbauer splittings were mostly 1.6 to 3 times too large."}, "notes": ["The gradients are for atoms at rest. Vzz is the tensor's principal value of largest size. A coupling is the size of eQVzz/h, for the isotope's tabulated quadrupole moment Q (Stone, IAEA, INDC(NDS)-0833, 2021). A site's number counts its element's sites in the structure's order.", "The gradients are those of the magnetic state, whose order, uneven filling of the orbitals or slight distortion can give a site a gradient or an asymmetry that the structure's symmetry forbids. Where it makes a site's atoms differ, the largest is given. An NQR line leaves out the hyperfine field of that order, which would split it.", "The remaining notes are on the crystal's structure and ground state.", "In our tests on ten oxides and oxychlorides of divalent Cu, the gap in r²SCAN with a U missed measured ones by 0.4 eV on average, and was from 1.0 too narrow to 0.4 too wide.", "r²SCAN+U+rVV10 can choose the wrong magnetic order, or give one to a crystal that really has none."], "caution": "The crystal's structure or ground state is in some doubt; see the notes after the results.", "values": {"sites": {"Cu": {"Vzz_1e21_V_per_m2": -20.2, "asymmetry": 0.4, "Vzz_axis": "at 89° to its shortest bond (to O)", "isotope": "63Cu", "quadrupole_coupling_size_MHz": 107, "highest_NQR_line_MHz": 55.0}, "S": {"Vzz_1e21_V_per_m2": 3.59, "asymmetry": 0.16, "isotope": "33S", "quadrupole_coupling_size_MHz": 6.02, "highest_NQR_line_MHz": 3.02}, "O1": {"Vzz_1e21_V_per_m2": 11.4, "asymmetry": 0.49, "isotope": "17O", "quadrupole_coupling_size_MHz": 7.03, "highest_NQR_line_MHz": 2.02}, "O2": {"Vzz_1e21_V_per_m2": 12.9, "asymmetry": 0.05, "isotope": "17O", "quadrupole_coupling_size_MHz": 7.99, "highest_NQR_line_MHz": 2.39}, "O3": {"Vzz_1e21_V_per_m2": 12.6, "asymmetry": 0.55, "isotope": "17O", "quadrupole_coupling_size_MHz": 7.82, "highest_NQR_line_MHz": 2.23}}}, "structure": {"cell": {"a": 4.679, "b": 6.72, "c": 4.65, "beta": 85.86}, "sites": [["Cu", "2a", 0, 0, 0], ["S", "2e", 0.3655, 0.25, 0.1831], ["O", "2e", 0.2336, 0.25, 0.8872], ["O", "2e", 0.6765, 0.25, 0.1598], ["O", "4f", 0.2467, 0.064, 0.3157]], "relaxed_in": "r²SCAN+U+rVV10 (U = 3 eV on Cu)", "starting_structure": "a calculated one from the Open Quantum Materials Database"}, "ground_state": {"method": "r²SCAN+U+rVV10", "program": "dft", "energy_above_hull_meV_per_atom": 107, "magnetic_order": "antiferromagnetic"}, "notes_on_the_results": {"notes": ["By Löwdin's projections, Cu's d orbitals hold 9.29 electrons, and dxy + dx²−y² − (dxz + dyz)/2 − dz² is −0.65, with z along the axis of Vzz. These counts move charge from anions to cations, so they compare only between sites with like neighbours, and to about 0.03 electron. A positive imbalance makes Vzz more positive, but uneven p orbitals, which aren't counted, often outweigh it.", "The remaining notes are on the crystal's structure and ground state.", "The crystal lies 107 meV per atom above another structure of this formula, a measured one (COD 9009830) in space group Pnma.", "The electrons with a U may settle in several states, and this is the lowest that a search found in this cell."]}, "run_times": {"this_property": ["r²SCAN+U+rVV10 single point with electric field gradients (24 atoms, 128 k-points, spin-polarised): 39 s on 16 vCPUs (AMD EPYC).", "r²SCAN+U+rVV10 single point (24 atoms, 128 k-points, spin-polarised): 44 s on 16 vCPUs (AMD EPYC).", "Together these used 22 vCPU-minutes."]}}